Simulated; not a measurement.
{"formula": "BiTeCl", "space_group": "P3m1", "property": "spin–orbit splittings at the band edges", "method": {"name": "r²SCAN with spin–orbit coupling", "program": "dft", "known_error": "In our tests on 11 semiconductors with no atom heavier than tellurium, r²SCAN's split-off energies were typically 5% under the measured ones (in Carrier and Wei, arXiv:cond-mat/0403409), while its gaps are usually too narrow, and its spin splittings have had only one test against measurement (Sakano et al., arXiv:1205.3005)."}, "notes": ["The bands, and so the gap, were made self-consistent with spin–orbit coupling, with no atom moved.", "Coordinates of k are in the reciprocal axes of the conventional cell.", "The remaining notes are on the crystal's structure and ground state.", "Without spin–orbit coupling, the gap in r²SCAN+rVV10 of a compound of Pb, Bi or Po can be far wider than the real one, as it is in PbTe and Bi₂Te₃.", "With spin–orbit coupling a gap in r²SCAN+rVV10 is usually too narrow, so it needn't be nearer the real one than the gap without."], "values": {"r²SCAN_gap_without_the_coupling_eV": 1.59, "r²SCAN_gap_with_the_coupling_eV": 0.64, "valence_top_at": "near k = (0.02, 0.02, 0.5)", "conduction_bottom_at": "near k = (0.01, 0, 0.5)", "valence_spin_splitting_meV": 140, "conduction_spin_splitting_meV": 72, "conduction_spin_splitting_coefficient_α_eV_Å": 1.6}, "measured": ["Measured on BiTeCl (polar hexagonal layered, P63mc): band gap 0.7 eV (optical spectroscopy).", "Measured on BiTeCl (P63mc): band gap 0.77 eV (an absorption edge that doping may raise slightly, at 5 K, by infrared transmission, on thin flakes)."], "structure": {"cell": {"a": 4.253, "c": 6.316}, "sites": [["Bi", "1a", 0, 0, 0], ["Te", "1b", "1/3", "2/3", 0.2765], ["Cl", "1c", "2/3", "1/3", 0.7341]], "relaxed_in": "r²SCAN+rVV10", "starting_structure": "a calculated one from the Alexandria database"}, "ground_state": {"method": "r²SCAN+rVV10", "program": "dft", "energy_above_hull_meV_per_atom": 0, "magnetic_order": "none"}, "notes_on_the_results": {"notes": ["Without the coupling, the conduction edge at A has three levels within 959 meV. With it, the second pair of levels there lies 1.64 eV higher than the first, and the third 2.31 eV higher. The closest fit to one threefold level has a split-off energy of 1.79 eV. That doesn't count as a value, since levels so far apart may be unrelated, and fit by chance.", "Without the coupling, the valence edge isn't a threefold level that lies clear of the other bands, so it gets no split-off energy.", "Spins at the valence edge: the band's two branches lie 138 meV apart. The edge lies 0.062 Å⁻¹ from A, where time reversal makes them meet, and 76 meV higher than the band there. The mean of the two branches is higher at the edge too, and without the coupling the edge already lies 0.07 Å⁻¹ from A. So it has been moved by something besides the splitting, and no linear coefficient describes it. Close to A the band's branches part by 2αk, with α of 1.89 eV Å across [0 0 1] and next to nothing along it, which doesn't count as the edge's.", "Spins at the conduction edge: the band's two branches lie 72 meV apart. The edge lies 0.024 Å⁻¹ from A, where time reversal makes them meet, and 20 meV lower than the band there. Near A they part by 2αk, with a linear coefficient α of 1.60 eV Å across [0 0 1] and next to nothing along it. The spins circle round the point at right angles to k, in Rashba's pattern. Their component along any one axis makes up at most 50% of their squared length, with each direction of k weighted by its splitting squared. Rashba's pattern makes up 100% of the spins' squared length, with the same weights."]}, "run_times": {"this_property": ["r²SCAN single point, 2 runs (3 atoms): 6 s (108 k-points) and 7 s (450 k-points) on 4 vCPUs (Intel Xeon).", "r²SCAN single point with band energies, 3 runs (3 atoms, 108 k-points): from 6 s (bands at 15 k-points) to 11 s (bands at 103 k-points) on 4 vCPUs (Intel Xeon), summing to 25 s.", "r²SCAN+SOC single point with band energies (3 atoms, 108 k-points, with a search for the band edges over many further k-points): 22 s on 4 vCPUs (Intel Xeon).", "Together these used 4.0 vCPU-minutes."]}}